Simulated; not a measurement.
{"formula": "Cs2RbHg3F12", "space_group": "C2", "property": "relaxed structure and formation energy", "method": {"name": "r²SCAN", "program": "dft", "known_error": "On oxides and halides in our tests, it missed measured formation enthalpies by 0.07 eV per atom and volumes by 1% on average. Its competing phases and elements may have used any of our builds. Put on one zero, their energies agreed within 0.13 meV per atom in nine of ten, but about one magnetic run in fifty ended in another state."}, "notes": ["A learned potential took the relaxation's first steps, and DFT finished it. No distortion of lower symmetry was looked for, except any that an order of spins or orbitals brings, so the crystal may be unstable against one.", "The values with spin–orbit coupling rest on a further run, with no atom moved and the spins started along c. All the others leave it out.", "The hull is built from a list of measured and predicted phases of these elements, in the same method. Most of those were relaxed by a learned potential and then loosely by DFT, which in a few left the potential's cell as it was.", "A label such as Hg1 counts that element's sites, in the structure's order.", "The crystal's structure is within 0.1 Å of space group C2/m.", "The formation energy is relative to bcc Cs, bcc Rb, solid Hg and F₂ molecules.", "Our list of phases has no other structure of this formula, so none was compared.", "Its gap is called direct or indirect in the zone of the magnetic cell, which is twice as large as the crystal's primitive cell and folds its bands.", "r²SCAN can choose the wrong magnetic order, or give one to a crystal that really has none."], "caution": "Some of these results are doubtful; see the notes after them.", "values": {"formation_energy_eV_per_atom": -1.903, "energy_above_hull_meV_per_atom": 23, "cohesive_energy_eV_per_atom": 2.68, "band_gap_eV": 0.23, "gap_is_direct": false, "least_direct_gap_eV": 0.33, "density_g_per_cm3": 5.57, "volume_Å3_per_atom": 19.57, "magnetic_order": "antiferromagnetic", "kind_of_order_is_decided_in_this_method": true, "net_moment_μB_per_formula_unit": 0.0, "formation_energy_with_spin_orbit_eV_per_atom": -1.911, "band_gap_with_spin_orbit_eV": 0.19, "dimensions_of_bonding": 3, "is_polar": false, "nearest_neighbours_Å": {"Hg–F": 2.01, "Cs–F": 2.87, "Rb–F": 2.89}, "neighbours": {"Cs": "9 F at 2.87 to 3.56 Å [3 more F at 3.96 to 3.98 Å]", "Rb": "10 F at 2.89 to 3.03 Å", "Hg1": "6 F (2 at 2.01 and 4 at 2.26 Å, the nearest two 180° apart)", "Hg2": "6 F at 2.02 to 2.30 Å [HgF₆ octahedron, uneven bonds, angles 80 to 100°]", "F1 and F2": "2 Hg at 2.26 to 2.30 Å (126 to 127° apart), 1 Rb at 2.93 to 2.94 Å and 1 Cs at 3.26 to 3.29 Å", "F3": "1 Hg at 2.01 Å, 1 Cs at 2.87 Å and 1 Rb at 3.03 Å", "F4": "2 Hg at 2.21 and 2.22 Å (133° apart) and 2 Cs at 3.52 and 3.56 Å", "F5 and F6": "1 Hg at 2.02 Å, 1 Rb at 2.89 to 2.90 Å and 2 Cs at 3.13 to 3.22 Å"}, "shortest_distances_of_other_pairs_Å": {"Rb–Hg": 3.69}, "lowest_mixture_of_other_formulas": [{"formula": "CsHgF4", "space_group": "C2/c", "share_of_atoms": 0.667, "formation_energy_eV_per_atom": -1.927, "structure_is_from": "Alexandria"}, {"formula": "RbHgF4", "space_group": "C2/c", "share_of_atoms": 0.333, "formation_energy_eV_per_atom": -1.924, "structure_is_from": "Alexandria"}], "energy_above_that_mixture_meV_per_atom": 23}, "structure": {"cell": {"a": 13.65, "b": 8.131, "c": 7.38, "beta": 120.68}, "sites": [["Cs", "4c", 0.1211, 0, 0.3853], ["Rb", "2a", 0, 0.4988, 0], ["Hg", "2b", 0, 0.4976, 0.5], ["Hg", "4c", 0.2498, 0.2495, 0.9994], ["F", "4c", 0.0632, 0.2969, 0.7455], ["F", "4c", 0.0637, 0.6979, 0.7457], ["F", "4c", 0.1407, 0.4967, 0.4776], ["F", "4c", 0.1789, 0.9989, 0.9719], ["F", "4c", 0.2046, 0.3014, 0.2142], ["F", "4c", 0.2047, 0.6977, 0.2147]], "relaxed_in": "r²SCAN", "before_relaxation": {"source": "a calculated one from the Alexandria database", "space_group": "R-3m", "cell": {"a": 8.511, "c": 18.528}, "sites": [["Cs", "6c", 0, 0, 0.3875], ["Rb", "3a", 0, 0, 0], ["Hg", "9d", 0.5, 0, 0.5], ["F", "18h", 0.132, 0.868, 0.1462], ["F", "18h", 0.1449, 0.8551, 0.7232]]}}, "notes_on_the_results": {"notes": ["The crystal's relaxation began in space group R-3m with 18 atoms in the primitive cell, and didn't keep that symmetry.", "Through its 6 F, each Hg shares corners with 4 Hg (Hg–F–Hg 126 to 133°). That count leaves out Cs and Rb.", "Spin–orbit coupling changes the gap by at most a third, and on average narrows the direct gaps by under a third of the least one, so the bands are taken not to be inverted by it. Its band edges weren't searched for again with spin–orbit coupling, so its gap with that may be too wide.", "In r²SCAN, a gap as narrow as this crystal's is often half the real one, or less."]}, "run_times": {"relaxation_and_ground_state": ["The learned potential PET-MAD, first guess at the structure, which DFT may not use (18 atoms): 14 s on 4 vCPUs (AMD EPYC).", "r²SCAN single point, 4 runs (18 atoms): from 16 s (80 k-points, light settings) to 36 s (80 k-points, spin-polarised, light settings) on 4 vCPUs (Intel Xeon), summing to 1.7 min.", "r²SCAN single point, 20 runs (spin-polarised): from 6 s (18 atoms, 128 k-points) to 72 s (36 atoms, 40 k-points, light settings) on 16 vCPUs, summing to 9.0 min.", "r²SCAN relaxation, 15 runs: from 11 s (18 atoms, 5×5×5 k-mesh, spin-polarised, 6 steps) to 8.6 min (36 atoms, 60 k-points, spin-polarised, 13 steps) on 16 vCPUs, summing to 39 min.", "r²SCAN relaxation (18 atoms, 5×5×5 k-mesh, spin-polarised, 15 steps): 9.9 min on 16 vCPUs (Intel Xeon).", "r²SCAN single point with band energies, 4 runs (36 atoms, spin-polarised): from 36 s (24 k-points, bands at 12 k-points) to 2.9 min (60 k-points, bands at 94 k-points) on 16 vCPUs, summing to 6.3 min.", "r²SCAN+SOC single point with band energies (36 atoms, 24 k-points, bands at 12 k-points): 1.9 min on 16 vCPUs (Intel Xeon).", "Together these used 18 vCPU-hours."]}}